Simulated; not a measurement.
{"formula": "Ba2IrAu", "space_group": "P2_1/m", "property": "Bader charges", "method": {"name": "r²SCAN, with Bader's analysis of the density", "program": "our DFT code", "known_error": "In our tests on over 100 crystals, our DFT code's and VASP's mean charges of an element differed by 0.01 e in the median, and by about 0.3 e at most, in perchlorates, where our DFT code's match a calculation with all the electrons."}, "notes": ["A Bader charge is not an oxidation state: in a salt it's usually smaller, and in an alloy it also counts how the atoms share the space.", "Our own script averages the atoms' charges, and gives any maximum of the density on a bond between two like atoms of a non-metal or metalloid to those atoms.", "Electrons between the atoms, as in an electride, count as an atom's unless the density has a maximum there.", "The values leave out spin–orbit coupling."], "values": {"mean_charges_e": {"Ba": 1.18, "Ir": -1.27, "Au": -1.09}, "mean_basin_volumes_Å3": {"Ba": 30.3, "Ir": 33.9, "Au": 35.7}}, "structure": {"cell": {"a": 6.341, "b": 4.643, "c": 8.856, "beta": 92.25}, "sites": [["Ba", "2e", 0.1173, 0.25, 0.1738], ["Ba", "2e", 0.3831, 0.25, 0.6849], ["Ir", "2e", 0.5556, 0.25, 0.0178], ["Au", "2e", 0.8741, 0.25, 0.5424]], "relaxed_in": "r²SCAN", "starting_structure": "a calculated one from the Open Quantum Materials Database"}, "ground_state": {"method": "r²SCAN", "program": "our DFT code", "energy_above_hull_meV_per_atom": 37, "magnetic_order": "none"}, "run_times": {"this_property": ["Our DFT code, r²SCAN single point with Bader charges (8 atoms, 336 k-points): 12 s on 16 vCPUs (AMD EPYC)."]}}